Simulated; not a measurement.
{"title": "SiH₄(g) + H* → SiH₃* + H₂(g), at a surface N adatom on H-covered InN(0001)-2×2 with N adatoms", "sort": "exchange with a surface group", "process": "epitaxy on InN from the vapour, or its doping, pretreatment or contamination", "equation": "SiH₄(g) + H* → SiH₃* + H₂(g)", "surface": "H-covered InN(0001)-2×2 with N adatoms: the face that ends in In, with one adatom over a hollow and one rest atom in each 2×2 unit. Each dangling bond bears H. The site is a surface N atom. In the equation, * marks a group on the surface.", "molecules": ["silane"], "series": [{"series": "exchange with a surface group, as the crystal changes (reaction: SiH₄(g) + H* → SiH₃* + H₂(g); face: (0001)-2×2 with N adatoms; cover of the other sites: H; at a surface N adatom)", "what_changes": "the crystal", "here": "InN"}, {"series": "exchange with a surface group, as the reaction changes (crystal: InN; face: (0001)-2×2 with N adatoms; cover of the other sites: H; at a surface N adatom)", "what_changes": "the reaction", "here": "SiH₄(g) + H* → SiH₃* + H₂(g)"}, {"series": "exchange with a surface group, as the face changes (reaction: SiH₄(g) + H* → SiH₃* + H₂(g); crystal: InN; cover of the other sites: H)", "what_changes": "the face", "here": "(0001)-2×2 with N adatoms, at a surface N adatom"}], "method": {"slab": "The slab has 8 atomic layers, and was built at the bulk's r²SCAN+rVV10 lattice constants. Its lowest two layers are held, as is the underside's ending of H on three dangling bonds in four and BF₃ on the fourth. The top's reconstruction and cover were chosen, and weren't tested against others. For this record DFT relaxed all but the 45 held atoms of the slab's 126 (In₄₈B₃N₅₁H₁₅F₉), in a periodic cell of 12.25 by 12.25 Å at 120° (1.30 nm²) that is 32.5 Å high.", "dft": "Plane-wave PAW DFT in our DFT code, with a cutoff of 570 eV (around which the plane waves fade out), a 2×2 mesh of k-points shifted from Γ by 0.5 and 0.5 of a step, Gaussian smearing of 0.02 eV and a dipole correction. Each gas is one molecule in a box, at the same cutoff. Structures were converged on r²SCAN+rVV10's own forces, to 0.03 eV/Å unless a doubt says otherwise, by our optimiser, in which a learned potential only chooses the next point. Each energy is then a single point with a search for lower electronic states, magnetic ones included. The values in HSE06-D3(BJ), rev-vdW-DF2 and RPBE are such single points on r²SCAN+rVV10's structures, and not those methods' own minima or saddles. RPBE has no dispersion term, so can put a state that dispersion binds, as it does a large adsorbed molecule, far too high.", "search": "Paths were searched with the potential PET-MAD (PET-MAD-S 1.6, learned from r²SCAN without spin), with D3(BJ) added. From 2 choices of reacting atoms it relaxed 112 poses with the bonds half made, tried to climb from 22 of them to saddles, and drove the bonds from 26 other starts, and found 1 path. The choices were of these sorts: the molecule's H atom bonds to the surface group's H atom, and the rest of the molecule stays on the surface; the molecule's Si atom gives one of its own H atoms to the leaving group, and takes the surface's. One of the lowest paths was then tried in DFT. Each saddle has a negative curvature in DFT, and was followed down on both sides. A lower path, or another reaction altogether, may exist. Any barrier between the gas and the path's start wasn't searched for in DFT.", "zero_point_terms": "They are harmonic, from the vibrations of 10 atoms at and around the reacting bonds, with all the others held. Each is for r²SCAN+rVV10's own states, and needn't suit a method whose value is between others.", "warnings": "The optimiser's points go through the program's interface for dynamics, which can warn of a trajectory's energy whenever the search jumps to an unrelated structure. A real change of electronic state at a given structure shows against its single point, and is then listed as a doubt."}, "known_errors": ["This sort of step hasn't been checked against measurements. Where 17 of our saddles' energies from the gas were set against experiments, mostly for small molecules on silicon and metals, r²SCAN+rVV10 was off by 0.38 eV on average (70% of their mean size), and too low in 16. On the same structures the error was 0.30 eV (55%) in rev-vdW-DF2, 0.28 eV (51%) in RPBE.", "In 94 random steps of this kind, a second search with two to four times the tries found a path more than 0.1 eV lower, or one with no barrier, in 6, where barriers averaged 1.0 eV. Six slower ones hadn't ended, and neither search can find a mechanism that wasn't among its routes.", "On our structures, mostly of non-metals, VASP's single points repeated 133 of r²SCAN+rVV10's barriers to 0.008 eV on average (1% of their mean size), and 159 reaction energies to 0.012 eV (1%). A finer k-mesh moved such values by under 0.01 eV on average (under 1%), and by 0.17 eV at most.", "Energies are electronic ones, extrapolated to no smearing, with no zero-point, thermal or entropy terms and no spin–orbit coupling. They hold for this slab and coverage, and the slab's size wasn't varied for this case."], "doubts": ["Some of these results are doubtful; see the notes after them."], "reacting_bonds": {"site_and_mechanism": "the molecule's Si atom gives one of its own H atoms to the leaving group, and takes the surface's", "bonds_to_form": ["Si127–N119", "Si127–H125", "H129–H128"], "bonds_to_break": ["Si127–H128", "Si127–H129", "N119–H125"]}, "outcome": "Three saddles were found on the path.", "values": [{"quantity": "barrier", "definition": "The energy of saddle 3 less that of intermediate 3. It's the path's largest rise from a minimum to a later saddle.", "eV": {"r²SCAN+rVV10": 3.55, "HSE06-D3(BJ)": 3.79, "rev-vdW-DF2": 3.34, "RPBE": 3.26}, "agreement": "The slab's 3 methods with dispersion span 0.45 eV, or 13% of r²SCAN+rVV10's value.", "zero_point_term_to_add_eV": {"r²SCAN+rVV10": -0.23}}, {"quantity": "saddle's energy from the gas", "definition": "The energy of saddle 3 less that of the reactants apart. It's negative where the saddle lies below the gas's level.", "eV": {"r²SCAN+rVV10": 2.11, "HSE06-D3(BJ)": 2.12, "rev-vdW-DF2": 2.03, "RPBE": 2.43}, "agreement": "The slab's 3 methods with dispersion agree on the sign, and span 0.09 eV, or 4% of r²SCAN+rVV10's value. RPBE, without dispersion, has the same sign as r²SCAN+rVV10.", "zero_point_term_to_add_eV": {"r²SCAN+rVV10": -0.24}}, {"quantity": "reverse barrier", "definition": "The energy of saddle 3 less that of the path's end. It's the largest such rise on the way back from the path's end.", "eV": {"r²SCAN+rVV10": 2.57, "HSE06-D3(BJ)": 2.7, "rev-vdW-DF2": 2.35, "RPBE": 2.3}, "agreement": "The slab's 3 methods with dispersion span 0.35 eV, or 14% of r²SCAN+rVV10's value.", "zero_point_term_to_add_eV": {"r²SCAN+rVV10": -0.14}}, {"quantity": "adsorption energy", "definition": "The energy of the path's start less that of the reactants apart. It's negative where the gas binds, before it reacts. Only places near the reacting sites were searched.", "eV": {"r²SCAN+rVV10": -0.33, "HSE06-D3(BJ)": -0.42, "rev-vdW-DF2": -0.24, "RPBE": 0.21}, "agreement": "The slab's 3 methods with dispersion agree on the sign, and span 0.18 eV, or 55% of r²SCAN+rVV10's value. RPBE, without dispersion, has the opposite sign to r²SCAN+rVV10.", "zero_point_term_to_add_eV": {"r²SCAN+rVV10": 0.03}}, {"quantity": "reaction energy", "definition": "The energy of the products apart less that of the reactants apart. It's negative where the step releases energy. The surface after was relaxed from this path's end, and may not be in its lowest form.", "eV": {"r²SCAN+rVV10": -0.4, "HSE06-D3(BJ)": -0.49, "rev-vdW-DF2": -0.26, "RPBE": 0.1}, "agreement": "The slab's 3 methods with dispersion agree on the sign, and span 0.23 eV, or 58% of r²SCAN+rVV10's value. RPBE, without dispersion, has the opposite sign to r²SCAN+rVV10.", "zero_point_term_to_add_eV": {"r²SCAN+rVV10": -0.16}}, {"quantity": "reaction energy to the lowest product found", "definition": "The same equation's energy, to the lowest product of a separate search over sites and conformers, which a learned potential proposed and DFT relaxed. No path to that product was calculated. This case's series take this value. In it N119 is bonded to Si127, In10, In7 and In6; H125 is bonded to Si127; Si127 is bonded to H125, H130, H131 and N119.", "eV": {"r²SCAN+rVV10": -0.55, "HSE06-D3(BJ)": -0.6, "rev-vdW-DF2": -0.51, "RPBE": -0.25}, "agreement": "The slab's 3 methods with dispersion agree on the sign, and span 0.09 eV, or 16% of r²SCAN+rVV10's value. RPBE, without dispersion, has the same sign as r²SCAN+rVV10."}, {"quantity": "reaction energy before anything leaves", "definition": "The energy of the path's end less that of the reactants apart.", "eV": {"r²SCAN+rVV10": -0.46, "HSE06-D3(BJ)": -0.58, "rev-vdW-DF2": -0.32, "RPBE": 0.12}, "agreement": "The slab's 3 methods with dispersion agree on the sign, and span 0.26 eV, or 57% of r²SCAN+rVV10's value. RPBE, without dispersion, has the opposite sign to r²SCAN+rVV10.", "zero_point_term_to_add_eV": {"r²SCAN+rVV10": -0.1}}, {"quantity": "desorption energy of what leaves", "definition": "The energy of the products apart less that of the path's end. It includes the surface's relaxation afterwards, and no barrier to it was searched for.", "eV": {"r²SCAN+rVV10": 0.07, "HSE06-D3(BJ)": 0.1, "rev-vdW-DF2": 0.06, "RPBE": -0.02}, "agreement": "The slab's 3 methods with dispersion agree on the sign, and span 0.04 eV.", "zero_point_term_to_add_eV": {"r²SCAN+rVV10": -0.06}}], "rate_constants": {"about": "log₁₀ of rates in s⁻¹ over one saddle at one site, by harmonic transition-state theory. Each takes its method's energies, and r²SCAN+rVV10's quantum vibrations of the atoms that the zero-point terms cover, with those under 50 cm⁻¹ raised to that. The spread is that of the methods with dispersion. It isn't the whole error, since tunnelling, other paths, anharmonic motion and the other atoms' entropy are left out. None is given where a barrier is too low for the theory, or from a molecule that the method binds by under 3kT. They haven't been checked against measurements, and aren't rates of growth or etching.", "tables": [{"of": "From the gas over saddle 3. It's for a free site and an ideal gas at 1 Torr, and holds while adsorbed molecules mostly desorb again. None is given where they would mostly fill the site.", "rates": [{"celsius": 550, "log10_per_second": {"r²SCAN+rVV10": null, "HSE06-D3(BJ)": null, "rev-vdW-DF2": -4.7, "RPBE": -7.1}}, {"celsius": 700, "log10_per_second": {"r²SCAN+rVV10": -3.1, "HSE06-D3(BJ)": null, "rev-vdW-DF2": -2.7, "RPBE": -4.8}}]}, {"of": "From intermediate 3 over saddle 3.", "rates": [{"celsius": 400, "log10_per_second": {"r²SCAN+rVV10": -9.9, "HSE06-D3(BJ)": -11.7, "rev-vdW-DF2": -8.4, "RPBE": -7.7}, "spread_in_decades": 3.3}, {"celsius": 550, "log10_per_second": {"r²SCAN+rVV10": -5.3, "HSE06-D3(BJ)": -6.7, "rev-vdW-DF2": -4.0, "RPBE": -3.5}, "spread_in_decades": 2.7}, {"celsius": 700, "log10_per_second": {"r²SCAN+rVV10": -2.0, "HSE06-D3(BJ)": -3.3, "rev-vdW-DF2": -1.0, "RPBE": -0.5}, "spread_in_decades": 2.3}]}]}, "notes": ["Where two minima follow each other on the path, the saddle between them wasn't located. They can differ in conformation or in bonding."], "states": {"about": "All of these are r²SCAN+rVV10's, unless a key names another method. An atom's number is its place in the cell, and a bonded neighbour is any atom within about 1.3 times the sum of the covalent radii, which at a saddle can be a mere contact. Energies count from the surface before the step, with any arriving gas far away. An imaginary wavenumber is from DFT's curvature along a direction that the optimiser's model gave, so its size is a lower limit. Stiff vibrations are the harmonic ones above 1300 cm⁻¹, of the atoms around the reacting bonds alone. A slab's gap and edges are those of the whole thin slab at its k-points, surface states and underside included, so they aren't the material's own. Those points omit Γ, so they can overstate even the slab's gap, and serve only to compare states. Where a molecule has no bound empty level, its LUMO is a state of its box. The dipole is the whole cell's, and is positive where its positive end is on top.", "in_order": [{"state": "the surface before the step", "is": "a minimum", "lengths_Å": {"N119–H125": 1.02}, "stiff_vibrations_per_cm": [3477], "bonded_neighbours_Å": {"N119": "H125 1.02, In10 2.25, In7 2.26, In6 2.26", "H125": "N119 1.02"}, "bader_charges_e": {"N119": -1.35, "H125": 0.35}, "gap_eV": {"r²SCAN+rVV10": 1.17, "HSE06-D3(BJ)": 1.77}, "band_edges_from_the_vacuum_eV": {"r²SCAN+rVV10": {"highest_filled": -5.23, "lowest_empty": -4.07}, "HSE06-D3(BJ)": {"highest_filled": -5.61, "lowest_empty": -3.83}}, "dipole_e_Å": 1.78}, {"state": "the arriving gas", "is": "a molecule of SiH₄", "lengths_Å": {"H129–H128": 2.42, "Si127–H128": 1.48, "Si127–H129": 1.48}, "stiff_vibrations_per_cm": [2237, 2242, 2242, 2243], "bonded_neighbours_Å": {"Si127": "H130 1.48, H129 1.48, H128 1.48, H131 1.48", "H128": "Si127 1.48", "H129": "Si127 1.48"}, "bader_charges_e": {"Si127": 2.77, "H128": -0.69, "H129": -0.69}, "homo_lumo_gap_eV": {"r²SCAN+rVV10": 8.8, "HSE06-D3(BJ)": 9.0}}, {"state": "the path's start", "is": "a minimum", "energy_eV": -0.33, "lengths_Å": {"Si127–N119": 4.33, "Si127–H125": 4.01, "H129–H128": 2.42, "Si127–H128": 1.49, "Si127–H129": 1.49, "N119–H125": 1.02}, "stiff_vibrations_per_cm": [2206, 2208, 2210, 2244, 3468], "bonded_neighbours_Å": {"N119": "H125 1.02, In10 2.25, In6 2.26, In7 2.26", "H125": "N119 1.02", "Si127": "H130 1.48, H131 1.49, H128 1.49, H129 1.49", "H128": "Si127 1.49", "H129": "Si127 1.49"}, "bader_charges_e": {"N119": -1.35, "H125": 0.35, "Si127": 2.75, "H128": -0.7, "H129": -0.7, "sum over the atoms from the gas": -0.02}, "gap_eV": {"r²SCAN+rVV10": 1.18, "HSE06-D3(BJ)": 1.78}, "dipole_e_Å": 1.87}, {"state": "saddle 1", "is": "a saddle", "energy_eV": 0.13, "lengths_Å": {"Si127–N119": 2.6, "Si127–H125": 2.67, "H129–H128": 2.5, "Si127–H128": 1.52, "Si127–H129": 1.47, "N119–H125": 1.02}, "angles_deg": {"H128–Si127–N119": 82, "H129–Si127–N119": 76, "H125–N119–Si127": 83, "H128–Si127–H125": 104, "H129–Si127–H125": 67, "N119–H125–Si127": 75, "Si127–H128–H129": 33, "Si127–H129–H128": 34}, "imaginary_wavenumber_per_cm": 128, "stiff_vibrations_per_cm": [2019, 2122, 2244, 2271, 3428], "bonded_neighbours_Å": {"N119": "H125 1.02, In7 2.21, In6 2.21", "H125": "N119 1.02", "Si127": "H130 1.47, H129 1.47, H131 1.50, H128 1.52", "H128": "Si127 1.52, In10 2.09", "H129": "Si127 1.47"}, "bader_charges_e": {"N119": -1.35, "H125": 0.33, "Si127": 2.77, "H128": -0.7, "H129": -0.68}, "gap_eV": {"r²SCAN+rVV10": 1.06, "HSE06-D3(BJ)": 1.7}, "dipole_e_Å": 1.63, "other_bonds_since_the_reactants": "In10–H128 formed, and In10–N119 parted"}, {"state": "intermediate 1", "is": "a minimum", "energy_eV": -1.42, "lengths_Å": {"Si127–N119": 1.76, "Si127–H125": 2.25, "H129–H128": 2.55, "Si127–H128": 2.77, "Si127–H129": 1.48, "N119–H125": 1.03}, "stiff_vibrations_per_cm": [1747, 2177, 2222, 2223, 3359], "bonded_neighbours_Å": {"N119": "H125 1.03, Si127 1.76, In6 2.33, In7 2.34", "H125": "N119 1.03", "Si127": "H131 1.48, H129 1.48, H130 1.49, N119 1.76", "H128": "In10 1.74", "H129": "Si127 1.48"}, "bader_charges_e": {"N119": -1.7, "H125": 0.36, "Si127": 2.89, "H128": -0.37, "H129": -0.71}, "gap_eV": {"r²SCAN+rVV10": 1.23, "HSE06-D3(BJ)": 1.84}, "dipole_e_Å": 1.54, "other_bonds_since_the_reactants": "In10–H128 formed, and In10–N119 parted"}, {"state": "intermediate 2", "is": "a minimum", "energy_eV": -1.14, "lengths_Å": {"Si127–N119": 1.73, "Si127–H125": 2.32, "H129–H128": 3.16, "Si127–H128": 4.44, "Si127–H129": 1.52, "N119–H125": 1.02}, "other_bonds_since_the_reactants": "In2–H128 and In10–H129 formed, and In10–N119 parted"}, {"state": "saddle 2", "is": "a saddle", "energy_eV": -0.15, "lengths_Å": {"Si127–N119": 1.77, "Si127–H125": 2.33, "H129–H128": 1.19, "Si127–H128": 2.98, "Si127–H129": 1.83, "N119–H125": 1.02}, "angles_deg": {"H128–Si127–N119": 135, "H129–Si127–N119": 129, "H125–N119–Si127": 110, "H128–Si127–H125": 154, "H129–Si127–H125": 150, "N119–H125–Si127": 46, "Si127–H128–H129": 11, "Si127–H129–H128": 162}, "imaginary_wavenumber_per_cm": 1209, "stiff_vibrations_per_cm": [2180, 2195, 3418], "bonded_neighbours_Å": {"N119": "H125 1.02, Si127 1.77, In7 2.32, In6 2.41", "H125": "N119 1.02", "Si127": "H130 1.49, H131 1.49, H129 1.83, N119 1.77, In10 2.81", "H128": "In2 2.00", "H129": "Si127 1.83, In10 2.19"}, "bader_charges_e": {"N119": -1.7, "H125": 0.36, "Si127": 2.3, "H128": -0.34, "H129": -0.2}, "gap_eV": {"r²SCAN+rVV10": 1.0, "HSE06-D3(BJ)": 1.54}, "dipole_e_Å": 1.68, "other_bonds_since_the_reactants": "In2–H128, In10–Si127 and In10–H129 formed, and In10–N119 parted"}, {"state": "intermediate 3", "is": "a minimum", "energy_eV": -1.44, "lengths_Å": {"Si127–N119": 1.77, "Si127–H125": 2.39, "H129–H128": 0.75, "Si127–H128": 4.18, "Si127–H129": 3.44, "N119–H125": 1.02}, "stiff_vibrations_per_cm": [2157, 2162, 3446, 4353], "bonded_neighbours_Å": {"N119": "H125 1.02, Si127 1.77, In6 2.33, In7 2.33", "H125": "N119 1.02", "Si127": "H131 1.49, H130 1.49, N119 1.77, In10 2.58", "H128": "H129 0.75", "H129": "H128 0.75"}, "bader_charges_e": {"N119": -1.68, "H125": 0.37, "Si127": 2.05, "H128": -0.01, "H129": -0.01}, "gap_eV": {"r²SCAN+rVV10": 1.23, "HSE06-D3(BJ)": 1.84}, "dipole_e_Å": 1.68, "other_bonds_since_the_reactants": "In10–Si127 formed, and In10–N119 parted"}, {"state": "intermediate 4", "is": "a minimum", "energy_eV": -0.2, "lengths_Å": {"Si127–N119": 1.83, "Si127–H125": 2.34, "H129–H128": 0.74, "Si127–H128": 5.69, "Si127–H129": 5.43, "N119–H125": 1.02}, "other_bonds_since_the_reactants": "In10–Si127 formed, and In10–N119 parted"}, {"state": "saddle 3", "is": "a saddle", "energy_eV": 2.11, "lengths_Å": {"Si127–N119": 1.76, "Si127–H125": 1.56, "H129–H128": 0.74, "Si127–H128": 7.15, "Si127–H129": 6.97, "N119–H125": 1.5}, "angles_deg": {"H128–Si127–N119": 140, "H129–Si127–N119": 146, "H125–N119–Si127": 57, "H128–Si127–H125": 121, "H129–Si127–H125": 121, "N119–H125–Si127": 70, "Si127–H128–H129": 73, "Si127–H129–H128": 101}, "imaginary_wavenumber_per_cm": 1524, "stiff_vibrations_per_cm": [1560, 1959, 2119, 4430], "bonded_neighbours_Å": {"N119": "Si127 1.76, In7 2.24, In6 2.24", "H125": "Si127 1.56", "Si127": "H130 1.50, H125 1.56, H131 1.61, N119 1.76, In10 3.13", "H128": "H129 0.74", "H129": "H128 0.74"}, "bader_charges_e": {"N119": -1.63, "H125": -0.17, "Si127": 2.14, "H128": 0.0, "H129": 0.0}, "gap_eV": {"r²SCAN+rVV10": 0.26, "HSE06-D3(BJ)": 0.65}, "dipole_e_Å": 1.48, "other_bonds_since_the_reactants": "In10–Si127 and In10–H131 formed, and In10–N119 parted"}, {"state": "the path's end", "is": "a minimum", "energy_eV": -0.46, "lengths_Å": {"Si127–N119": 1.66, "Si127–H125": 1.49, "H129–H128": 0.74, "Si127–H128": 3.82, "Si127–H129": 4.09, "N119–H125": 2.7}, "stiff_vibrations_per_cm": [1598, 2191, 2193, 4378], "bonded_neighbours_Å": {"N119": "Si127 1.66, In6 2.18, In7 2.19", "H125": "Si127 1.49", "Si127": "H130 1.49, H125 1.49, H131 1.61, N119 1.66, In10 3.11", "H128": "H129 0.74", "H129": "H128 0.74"}, "bader_charges_e": {"N119": -1.91, "H125": -0.7, "Si127": 2.87, "H128": 0.0, "H129": -0.01}, "gap_eV": {"r²SCAN+rVV10": 1.2, "HSE06-D3(BJ)": 1.81}, "dipole_e_Å": 1.59, "other_bonds_since_the_reactants": "In10–Si127 and In10–H131 formed, and In10–N119 parted"}, {"state": "the surface after the step", "is": "a minimum", "lengths_Å": {"Si127–N119": 1.66, "Si127–H125": 1.49, "N119–H125": 2.69}, "stiff_vibrations_per_cm": [1590, 2193, 2194], "bonded_neighbours_Å": {"N119": "Si127 1.66, In6 2.18, In7 2.19", "H125": "Si127 1.49", "Si127": "H125 1.49, H130 1.49, H131 1.61, N119 1.66, In10 3.11"}, "bader_charges_e": {"N119": -1.91, "H125": -0.7, "Si127": 2.87}, "gap_eV": {"r²SCAN+rVV10": 1.2, "HSE06-D3(BJ)": 1.81}, "band_edges_from_the_vacuum_eV": {"r²SCAN+rVV10": {"highest_filled": -5.52, "lowest_empty": -4.32}, "HSE06-D3(BJ)": {"highest_filled": -5.91, "lowest_empty": -4.1}}, "dipole_e_Å": 1.57, "other_bonds_since_the_reactants": "In10–Si127 and In10–H131 formed, and In10–N119 parted"}, {"state": "the leaving gas", "is": "a molecule of H₂", "lengths_Å": {"H129–H128": 0.74}, "stiff_vibrations_per_cm": [4429], "bonded_neighbours_Å": {"H128": "H129 0.74", "H129": "H128 0.74"}, "bader_charges_e": {"H128": 0.0, "H129": 0.0}, "homo_lumo_gap_eV": {"r²SCAN+rVV10": 10.91, "HSE06-D3(BJ)": 11.49}}]}, "structures": {"about": "Positions in Å of the reacting groups and the atoms that hold them, with the vacuum along +z. The slab is periodic in its plane, so two bonded atoms may be printed a cell apart. The minima and saddles are r²SCAN+rVV10's.", "the path's start": "In2 4.01 10.76 17.30; In6 4.01 3.68 17.30; In7 1.19 5.31 17.30; In10 4.01 6.94 17.30; N119 3.07 5.31 18.55; H125 3.07 5.32 19.57; Si127 5.02 8.74 20.35; H128 5.74 7.54 19.85; H129 3.64 8.74 19.79; H130 4.95 8.70 21.83; H131 5.73 9.97 19.92", "saddle 1": "In2 4.00 10.78 17.28; In6 3.94 3.64 17.36; In7 1.18 5.23 17.36; In10 4.07 7.04 17.16; N119 2.88 4.98 18.74; H125 2.58 4.48 19.59; Si127 3.88 6.64 20.47; H128 4.31 7.37 19.21; H129 2.43 6.70 20.72; H130 4.61 5.38 20.70; H131 4.48 7.62 21.44", "saddle 2": "In2 3.96 10.68 17.57; In6 3.96 3.66 17.26; In7 1.14 5.30 17.24; In10 4.13 7.17 17.07; N119 2.75 4.97 18.87; H125 2.38 4.32 19.57; Si127 3.43 6.39 19.68; H128 3.78 9.26 18.96; H129 3.69 8.07 19.02; H130 2.46 6.93 20.68; H131 4.70 6.06 20.39", "saddle 3": "In2 4.00 10.80 17.27; In6 3.93 3.63 17.32; In7 1.13 5.20 17.35; In10 4.13 7.13 17.16; N119 2.70 4.69 18.87; H125 3.30 4.31 20.19; Si127 3.49 5.84 19.94; H128 1.85 10.67 24.96; H129 2.56 10.48 25.06; H130 2.53 6.87 20.46; H131 4.44 6.86 19.14", "the path's end": "In2 4.00 10.79 17.27; In6 3.92 3.62 17.34; In7 1.18 5.21 17.34; In10 4.10 7.10 17.16; N119 2.73 4.73 18.80; H125 4.49 5.36 20.74; Si127 3.36 5.82 19.90; H128 3.51 9.60 20.44; H129 4.22 9.75 20.61; H130 2.39 6.60 20.71; H131 4.10 7.05 19.18"}, "notes_on_the_results": {"doubts": ["Intermediate 4 lies 1.23 eV above intermediate 3. No path up to it was converged, so a higher saddle may lie there.", "The barrier counts from intermediate 3, in which a bond has already changed, and which lies 1.11 eV below the whole adsorbed gas."]}, "run_times": ["relaxations with the learned potential PET-MAD and D3(BJ) (126 atoms): 28 s on 8 vCPUs (Intel Xeon).", "search for the step's paths with the learned potential PET-MAD and D3(BJ) (131 atoms): 10,513 s on 16 vCPUs (AMD EPYC).", "r²SCAN+rVV10 relaxation in our DFT code, with the learned potential PET-MAD choosing the steps, 8 runs (126 to 131 atoms): 138 to 1,562 s each on 16 vCPUs (AMD EPYC, Intel Xeon).", "r²SCAN+rVV10 single point in our DFT code, with a search for lower electronic states, 17 runs (126 to 131 atoms): 197 to 968 s each on 16 vCPUs (AMD EPYC, AMD EPYC 9755, Intel Xeon, Intel Xeon 6975P-C).", "r²SCAN+rVV10 relaxation of a molecule in our DFT code, with the learned potential PET-MAD choosing the steps, 2 runs (2 to 5 atoms): 19 to 28 s each on 8 vCPUs (AMD EPYC).", "r²SCAN+rVV10 single point of a molecule in our DFT code, with a search for lower electronic states, 2 runs (2 to 5 atoms): 20 to 26 s each on 8 vCPUs (AMD EPYC).", "r²SCAN+rVV10 search for saddles and their ends in our DFT code, with the learned potential PET-MAD choosing the steps (131 atoms): 5,789 s on 16 vCPUs (AMD EPYC).", "search for the lowest product with the learned potential PET-MAD and D3(BJ) (131 atoms): 361 s on 16 vCPUs (AMD EPYC).", "rev-vdW-DF2 single point in our DFT code, with a search for lower electronic states, 2 runs (126 to 129 atoms): 198 to 372 s each on 16 vCPUs (AMD EPYC, Intel Xeon).", "RPBE single point in our DFT code, with a search for lower electronic states, 2 runs (126 to 129 atoms): 344 to 799 s each on 16 vCPUs (Intel Xeon).", "HSE06-D3(BJ) single point in our DFT code, with a search for lower electronic states, 2 runs (126 to 129 atoms): 36 to 39 s each on one H100.", "rev-vdW-DF2 single point of a molecule in our DFT code, with a search for lower electronic states, 2 runs (2 to 5 atoms): 18 to 27 s each on 8 vCPUs (AMD EPYC, Intel Xeon).", "RPBE single point of a molecule in our DFT code, with a search for lower electronic states, 2 runs (2 to 5 atoms): 10 to 15 s each on 8 vCPUs (AMD EPYC, Intel Xeon).", "HSE06-D3(BJ) single point of a molecule in our DFT code, with a search for lower electronic states, 2 runs (2 to 5 atoms): 21 to 26 s each on 8 vCPUs (AMD EPYC, Intel Xeon).", "rev-vdW-DF2 single points on 8 structures in our DFT code, with a search for lower electronic states (131 atoms): 1,563 s on 16 vCPUs (AMD EPYC).", "RPBE single points on 8 structures in our DFT code, with a search for lower electronic states (131 atoms): 2,754 s on 16 vCPUs (Intel Xeon).", "HSE06-D3(BJ) single points on 8 structures in our DFT code, with a search for lower electronic states (131 atoms): 267 s on one H100.", "r²SCAN+rVV10 force constants by finite differences in our DFT code, 9 runs (126 to 131 atoms): 1,005 to 3,471 s each on 16 vCPUs (AMD EPYC, Intel Xeon).", "r²SCAN+rVV10 force constants by finite differences in our DFT code, 2 runs (2 to 5 atoms): 65 to 80 s each on 8 vCPUs (AMD EPYC, Intel Xeon)."]}